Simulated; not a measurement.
{"fragment": "SiF3I", "formula": "SiF3I", "face": "MnP-type RhSi(011)", "about": "Part of a network of reactions for the thermal atomic layer deposition of RhSi on itself. The slab was cut from the crystal at rev-vdW-DF2's lattice (a = 5.570, b = 3.107, c = 6.393 Å), and is 7.0 Å thick, with its lowest 50% of atoms held and Si outermost. In rev-vdW-DF2 it had the lowest surface energy of 38 endings of 9 low-index faces that aren't polar, each in its smallest cell, at chemical potentials midway between those of the film's equilibria with its two neighbouring solids. In rev-vdW-DF2's tests of this slab with Cl, CO and an adatom, a finer k-mesh than the energies' moved an energy of adsorption by up to 0.02 eV (1.2%), and more held layers by 0.05 eV (3.8%), where the percentages are of those energies' mean size. The film is taken to be this form of the crystal, though it may grow in another, or be amorphous.", "method": "Plane-wave PAW DFT. rev-vdW-DF2 made the structures and vibrations, from starts that learned potentials proposed, and r²SCAN+rVV10, optB88-vdW and RPBE are single points on those structures. optB88-vdW is close kin to rev-vdW-DF2, so their agreement shows little, and RPBE has no dispersion, so it binds large fragments too weakly. A star marks what is adsorbed. Each fragment is alone in its cell on a clean face, where a film that grows is crowded and rough. Energies are electronic, with no zero-point energy unless they say so. The slab is Rh48Si48, with its lowest 48 atoms held, in a cell of 1.58 nm² by 25 Å, with a dipole correction. Its k-mesh is 2×2 shifted for structures and 2×2 shifted for energies, which are extrapolated from a Gaussian smearing of 0.2 eV. Each energy had a search for lower electronic states. rev-vdW-DF2's also tested for a magnet, and the other methods have spin only where it found one. Free molecules and solids were relaxed in rev-vdW-DF2 too, in cells and meshes of their own, and each method has one cutoff for them and the slab. Atoms count as bonded within 1.22 times the sum of their covalent radii plus 0.1 Å, and hollows of different stacking aren't told apart. Wavenumbers are with the slab held still, so by the reduced mass the stretch of a bond to one of its atoms is too low, by up to about half where that atom is much the lighter.", "search": "The learned potential PET-MAD relaxed 112 starts, which were made by bringing the free molecule down onto the face, so a form that lies behind a barrier isn't among them. It then tried 96 changes to the lowest. Another learned potential relaxed 144 more starts. DFT relaxed 5 of the proposed structures.", "known_errors": ["Against 9 binding energies of H, O and small molecules on Ru, Rh and Ir, derived from measurements, the mean absolute error was 0.33 eV (29% of the mean size) in rev-vdW-DF2, 0.49 (43%) in r²SCAN+rVV10, 0.33 (29%) in optB88-vdW and 0.29 (25%) in RPBE. In rev-vdW-DF2, all of them were too strong. RPBE's error is mostly that of NH₃ and two alkanes, which it binds too weakly or not at all. In rev-vdW-DF2, 7 differences between them of over 0.2 eV (0.61 on average) were 25% off, and 100% had the right sign. So rev-vdW-DF2 missed our pass mark (0.2 eV and 25%, with differences under 50% off and 85% right in sign). Trends between faces are barely tested. No measured case had a halogen, a precursor or a large ligand, or was on Mo or a compound.", "A random 75 early fragments were searched again, about three times as hard and from another seed. In rev-vdW-DF2 that found a state over 0.1 eV lower (3% of a mean formation energy) in 6 of them, by at most 0.8 eV. The larger ones among them had had about 50 to 65 starts on PET-MAD, where later ones have 112."], "adsorption_energy_eV": {"reaction": "SiF3I(g) → SiF3I*", "rev-vdW-DF2": -0.45, "r²SCAN+rVV10": -0.51, "optB88-vdW": -0.52, "RPBE": 0.21, "range": "0.73 eV, 173% of their mean size (0.07 eV without RPBE)", "signs": "differ, but only by RPBE's"}, "formation_energy_eV": {"reaction": "3 HF(g) + SiH4(g) + HI(g) → SiF3I* + 4 H2(g)", "rev-vdW-DF2": -4.88, "r²SCAN+rVV10": -5.24, "optB88-vdW": -5.12, "RPBE": -3.77, "range": "1.47 eV, 31% of their mean size (0.36 eV without RPBE)", "signs": "agree"}, "desorption": {"about": "Whole, by detailed balance with an ideal gas, assuming that every collision sticks with no barrier, on 15 sites a nm². It may react sooner. The adsorbate's atoms vibrate harmonically on a rigid slab, with imaginary modes and those under 50 cm⁻¹ raised to that, which understates the entropy of what is loosely bound.", "°C": [200, 300, 400], "rev-vdW-DF2_zero_point_change_on_adsorbing_eV": 0.01, "free_energy_of_adsorption_at_10_Pa_eV": {"rev-vdW-DF2": [0.76, 1.0, 1.24], "r²SCAN+rVV10": [0.71, 0.95, 1.18], "optB88-vdW": [0.69, 0.93, 1.17]}, "log10_rate_constant_per_s": {"rev-vdW-DF2": [11.9, 12.5, 12.9], "r²SCAN+rVV10": [11.3, 12.0, 12.5], "optB88-vdW": [11.1, 11.9, 12.4], "range": [0.8, 0.6, 0.5]}, "unbound_at_this_structure_or_too_weakly_bound_for_a_rate_in": ["RPBE"]}, "in_rev-vdW-DF2": {"bonded": "I to 1 Rh", "bonds_to_the_slab_Å": {"I5–Rh(s)": [3.02]}, "own_bonds_Å": {"F1–Si2": 1.59, "Si2–F3": 1.58, "Si2–F4": 1.58, "Si2–I5": 2.44}, "bader_charge_e": 0.01, "bader_charges_e": {"F1": -0.85, "Si2": 2.92, "F3": -0.84, "F4": -0.84, "I5": -0.39}, "work_function_eV": {"clean": 4.84, "with_it": 4.81}, "d_band_centre_of_the_bonded_atoms_when_clean_eV": -2.07, "largest_move_of_a_slab_atom_Å": 0.1, "wavenumbers_cm-1": "13 21 26 30 35 50 157 165 209 300 301 435 796 933 945", "structure_Å": "F1 0.00 0.00 3.27; Si2 1.42 0.52 3.74; F3 1.44 2.10 3.59; F4 1.60 0.16 5.27; I5 3.18 -0.46 2.35; Rh(s) 2.24 0.24 -0.43"}, "run_times": ["a search for a fragment's poses with the learned potential PET-MAD (101 atoms): 769 s on 16 vCPUs (Intel Xeon).", "relaxations with a learned potential, and not DFT (101 atoms): 36 s on one shared H100.", "rev-vdW-DF2 relaxation of a slab, 6 runs (96 to 101 atoms): 34 to 850 s each on 16 vCPUs (AMD EPYC, Intel Xeon).", "rev-vdW-DF2 single point on a slab, with a search for lower electronic states, 3 runs (96 to 101 atoms): 30 to 338 s each on 16 vCPUs (AMD EPYC, Intel Xeon).", "r²SCAN+rVV10 single point on a slab, with a search for lower electronic states, 2 runs (96 to 101 atoms): 138 to 219 s each on 16 vCPUs (AMD EPYC, Intel Xeon).", "optB88-vdW single point on a slab, with a search for lower electronic states, 2 runs (96 to 101 atoms): 26 to 40 s each on 16 vCPUs (AMD EPYC).", "RPBE single point on a slab, with a search for lower electronic states, 2 runs (96 to 101 atoms): 19 to 58 s each on 16 vCPUs (AMD EPYC, Intel Xeon).", "rev-vdW-DF2 force constants of an adsorbate by finite differences in the DFT code (101 atoms): 733 s on 16 vCPUs (Intel Xeon)."]}